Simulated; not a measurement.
{"formula": "Zr6Co2Sn", "space_group": "Immm", "property": "magnetic ground state among collinear orders", "method": {"name": "r²SCAN", "program": "dft", "known_error": "On metals of V to Ni other than oxides and halides in our tests, it told rightly whether a magnet has a net moment or is an antiferromagnet in 82 of 96, made strong magnets' net moments 14% too large on average, and gave moments to 13 of 22 that have no magnetic order. Its competing phases and elements may have used any of our builds. Put on one zero, their energies agreed within 0.13 meV per atom in nine of ten, but about one magnetic run in fifty ended in another state."}, "notes": ["The moments are spins alone, and a site's is that within a sphere whose radius is about 0.4 of its atom's shortest bond.", "A label such as Zr1 counts that element's sites, in the structure's order.", "The values with spin–orbit coupling rest on a further run, with no atom moved and the spins started along c. All the others leave it out.", "The polarisation is averaged over about 0.1 eV.", "Moments that are too large can reverse the polarisation's sign, as they do in iron.", "r²SCAN puts the magnetic metals Cr, Fe and Co too low in energy beside many of their compounds, so one that has been made can seem unstable, most of all where that element is among its competing phases.", "In our tests r²SCAN made most magnetic metals' net moments too large, a few by over half. A weak moment can be several times too large, and even a large one may not be real."], "caution": "Some of these results are doubtful; see the notes after them.", "structure": {"cell": {"a": 8.399, "b": 8.716, "c": 10.048}, "sites": [["Zr", "8l", 0, 0.3001, 0.2371], ["Zr", "8m", 0.1853, 0, 0.1722], ["Zr", "8n", 0.3015, 0.3135, 0], ["Co", "4g", 0, 0.1655, 0], ["Co", "4i", 0, 0, 0.3751], ["Sn", "2b", 0, 0.5, 0.5], ["Sn", "2d", 0.5, 0, 0.5]], "relaxed_in": "r²SCAN", "starting_structure": "a calculated one from the Alexandria database"}, "values": {"magnetic_order": "ferrimagnetic", "kind_of_order_is_decided_in_this_method": false, "net_moment_μB_per_formula_unit": 1.87, "magnetisation_T": 0.12, "site_moments_μB": {"Zr1": 0.1, "Zr2": 0.09, "Zr3": 0.08, "Co1": 1.2, "Co2": -0.36, "Sn1": -0.05}, "spin_polarisation_at_fermi_level_percent": 32, "with_spin_orbit": {"sizes_of_spin_moments_μB": {"Co": {"from": 0.37, "to": 1.2}}, "net_spin_moment_μB_per_formula_unit": 1.88}, "without_it_on_the_same_k_points": {"sizes_of_spin_moments_μB": {"Co": {"from": 0.38, "to": 1.2}}, "net_spin_moment_μB_per_formula_unit": 1.89}, "list_of_orders": [{"order": "parallel spins on Co1 with Co2 opposed", "energy_meV_per_magnetic_atom": 0}, {"order": "spins opposed in none of the Co2–Co2 pairs at 2.51 Å, none of the Co1–Co1 pairs at 2.88 Å, all of the Co1–Co2 pairs at 4.04 Å, half at 5.26 Å and all of the Co1–Co1 pairs at 5.83 Å", "energy_meV_per_magnetic_atom": 2.5}, {"order": "spins opposed in all of the Co2–Co2 pairs at 2.51 Å, none of the Co1–Co1 pairs at 2.88 Å, all of the Co1–Co2 pairs at 4.04 Å, half at 5.26 Å and all of the Co1–Co1 pairs at 5.83 Å", "energy_meV_per_magnetic_atom": 9.8}]}, "ground_state": {"method": "r²SCAN", "program": "dft", "energy_above_hull_meV_per_atom": 116}, "notes_on_the_results": {"notes": ["By their coarse meshes of k-points, the list's energies can be several meV off.", "The magnetic order is undecided, since the lowest states are too close to rank with confidence. One of them has opposed spins and no net moment, and the values are for another.", "This is the lowest state found from 20 collinear starts. The list's distances and energies, per magnetic atom, are from rougher runs with fewer k-points, on the structure relaxed from parallel spins. With the two compared states relaxed and with the full k-points, the best other state whose large spins aren't parallel lies 0.7 meV per magnetic atom higher. The list leaves out further states, from +12.2 up. The atoms that count as magnetic here are half of the Co."]}}